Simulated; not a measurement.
{"formula": "Cr3GeN", "space_group": "P-42_1m", "property": "phonon-limited electrical resistivity", "method": {"name": "An attempt at harmonic phonons and their coupling to each spin's electrons by linear response in PBEsol, without spin–orbit coupling", "program": "dft", "known_error": "It leaves out magnons and disorder of the spins, and in our tests it gave 0.24 to 0.79 times the measured resistivities of seven magnets that are ordered at 300 K, and Fe's current a polarisation of 21%, against 77% measured in a film (arXiv:2412.20531)."}, "notes": ["It's in PBEsol since we don't run r²SCAN's linear response on magnets.", "The remaining notes are on the crystal's structure and ground state.", "A real form can lie above another if it is made at high pressure or temperature. DFT can also misrank two forms, as r²SCAN puts rutile above anatase, and hcp Co above bcc.", "r²SCAN can give a metal moments that are too large, or that the real one lacks, and can choose the wrong order.", "r²SCAN's large moments on Cr made several metals' volumes over 5% too large in our tests.", "r²SCAN puts the magnetic metals Cr, Fe and Co too low in energy beside many of their compounds, so this crystal's energy above the hull may be too high."], "caution": "The crystal's structure or ground state is in some doubt; see the notes after the results.", "structure": {"cell": {"a": 5.583, "c": 4.032}, "sites": [["Cr", "2a", 0, 0, 0], ["Cr", "4e", 0.2135, 0.7135, 0.4344], ["Ge", "2c", 0, 0.5, 0.9504], ["N", "2b", 0, 0, 0.5]], "relaxed_in": "r²SCAN", "starting_structure": "a measured one from the Crystallography Open Database"}, "values": {"resistivity_300K_microohm_cm": null}, "ground_state": {"method": "r²SCAN", "program": "dft", "energy_above_hull_meV_per_atom": 33, "magnetic_order": "antiferromagnetic"}, "notes_on_the_results": {"notes": ["No value is given. PBEsol loses its moments, so the response would be of another state than the ground state's. Either state may be the real one.", "The remaining notes are on the crystal's structure and ground state.", "Its volume ends 8% larger than in the measured structure from which it began, which is beyond the usual error.", "Another structure of this formula, one built by analogy with a form of V₃GeN, in space group Cmcm, lies 17 meV per atom below the crystal."]}, "run_times": {"this_property": ["PBEsol single point, 2 runs (20 atoms): 17 s (36 k-points, spin-polarised) and 34 s (392 k-points) on 4 vCPUs (Intel Xeon).", "PBEsol single point (20 atoms, 392 k-points, spin-polarised): 37 s on 16 vCPUs (Intel Xeon).", "PBEsol relaxation, 2 runs (20 atoms): 21 s (245 k-points, 4 steps) and 35 s (150 k-points, spin-polarised, 9 steps) on 16 vCPUs (Intel Xeon).", "Together these used 28 vCPU-minutes."]}}